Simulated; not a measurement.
{"formula": "C7H3KN2O6", "space_group": "C2/c", "property": "electric field gradients and quadrupole couplings", "method": {"name": "r²SCAN+rVV10", "program": "dft", "known_error": "In our tests on 74 crystals, 83 quadrupole couplings of various elements lay typically 10% from the measured ones, and within 25% four times in five, though small ones can be far off."}, "notes": ["The gradients are for atoms at rest. Vzz is the tensor's principal value of largest size. A coupling is the size of eQVzz/h, for the isotope's tabulated quadrupole moment Q (Stone, IAEA, INDC(NDS)-0833, 2021). A site's number counts its element's sites in the structure's order.", "Our tests had no ²H, and no ¹⁴N in a molecule. Where water or a CH₃, NH₃ or NH₄ group turns, a measured coupling is an average, and can be far smaller.", "The remaining notes are on the crystal's structure and ground state.", "The gap in r²SCAN+rVV10 is typically 20 to 30% too narrow, by our tests."], "caution": "The crystal's structure or ground state is in some doubt; see the notes after the results.", "values": {"sites": {"K": {"Vzz_1e21_V_per_m2": 2.7, "asymmetry": 0.4, "isotope": "39K", "quadrupole_coupling_size_MHz": 3.94, "highest_NQR_line_MHz": 2.02}, "C1": {"Vzz_1e21_V_per_m2": 3.78, "asymmetry": 0.31}, "C2": {"Vzz_1e21_V_per_m2": 2.86, "asymmetry": 0.0}, "C3": {"Vzz_1e21_V_per_m2": 3.42, "asymmetry": 0.02}, "C4": {"Vzz_1e21_V_per_m2": 4.09, "asymmetry": 0.28}, "C5": {"Vzz_1e21_V_per_m2": -2.9, "asymmetry": 0.7}, "O1": {"Vzz_1e21_V_per_m2": -13.5, "asymmetry": 0.42, "isotope": "17O", "quadrupole_coupling_size_MHz": 8.33, "highest_NQR_line_MHz": 2.42}, "O2": {"Vzz_1e21_V_per_m2": -22.3, "asymmetry": 0.63, "isotope": "17O", "quadrupole_coupling_size_MHz": 13.8, "highest_NQR_line_MHz": 3.88}, "O3": {"Vzz_1e21_V_per_m2": -22.1, "asymmetry": 0.68, "isotope": "17O", "quadrupole_coupling_size_MHz": 13.7, "highest_NQR_line_MHz": 3.81}, "N": {"Vzz_1e21_V_per_m2": -2.4, "asymmetry": 0.05, "Vzz_axis": "at 61° to its shortest bond (to O)", "isotope": "14N", "quadrupole_coupling_size_MHz": 1.18, "highest_NQR_line_MHz": 0.902}, "H1": {"Vzz_1e21_V_per_m2": 2.78, "asymmetry": 0.02, "isotope": "2H", "quadrupole_coupling_size_MHz": 0.192, "highest_NQR_line_MHz": 0.145}, "H2": {"Vzz_1e21_V_per_m2": 2.8, "asymmetry": 0.01, "isotope": "2H", "quadrupole_coupling_size_MHz": 0.194, "highest_NQR_line_MHz": 0.146}}}, "structure": {"cell": {"a": 9.814, "b": 17.765, "c": 7.04, "beta": 135.28}, "sites": [["K", "4e", 0, 0.0441, 0.25], ["C", "4e", 0, 0.6258, 0.25], ["C", "4e", 0, 0.7844, 0.25], ["C", "4e", 0, 0.8698, 0.25], ["C", "8f", 0.0584, 0.2549, 0.969], ["C", "8f", 0.061, 0.333, 0.9666], ["O", "8f", 0.0264, 0.0984, 0.9332], ["O", "8f", 0.1292, 0.4427, 0.1962], ["O", "8f", 0.2082, 0.3371, 0.4066], ["N", "8f", 0.137, 0.3739, 0.2058], ["H", "4e", 0, 0.5649, 0.25], ["H", "8f", 0.1038, 0.2246, 0.1397]], "relaxed_in": "r²SCAN+rVV10", "starting_structure": "a measured one from the Crystallography Open Database"}, "ground_state": {"method": "r²SCAN+rVV10", "program": "dft", "energy_above_hull_meV_per_atom": 507, "magnetic_order": "none"}, "notes_on_the_results": {"notes": ["Among the atoms of N, Vzz lies along 2 different directions.", "By Löwdin's projections, N's p orbital along the axis of Vzz holds 1.13 electrons, and the two across it 1.05 each on average. These counts move charge from anions to cations, so they compare only between sites with like neighbours, and to about 0.03 electron. In our tests an imbalance of under 0.2 electron followed the gradient poorly.", "The remaining notes are on the crystal's structure and ground state.", "Its volume ends 7% smaller than in the measured structure from which it began."]}, "run_times": {"this_property": ["r²SCAN+rVV10 single point with electric field gradients (38 atoms, 105 k-points): 20 s on 16 vCPUs (AMD EPYC).", "r²SCAN+rVV10 single point (38 atoms, 105 k-points): 30 s on 16 vCPUs (AMD EPYC).", "Together these used 13 vCPU-minutes."]}}